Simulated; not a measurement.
{"subject": "A step of wet etching: the Si–H bond of SiHF₂–H, attacked in water by peracetic acid, as an oxidant, with 3 further water molecules", "context": "The molecule can be a dissolved product of etching. The etchant is met in mixtures of HF, H₂O₂ and acetic acid. Clusters and etchants are crossed systematically, so this needn't be a workable etch, and one step's rate isn't a film's etch rate.", "cluster_smiles": "F[SiH:1](F)[H:2]", "etchant_smiles": "[OH:3][O:4]C(C)=O", "numbered_atoms": "1 is the centre, 2 leaves it, and 3 or an atom like it attacks, and parts from 4. Protons on N, O, S and halogens are free to move, so the names are of the starting forms.", "total_charge": 0, "method": {"search": "A learned potential (OrbMol-v2), with a correction for the solvent that we fitted to DFT, searched at random for the complexes, intermediates and saddles, with protons passing directly or by way of the other molecules. It kept only paths on which the named etchant breaks the named bond, though a water may bind the centre too, and which leave the cluster's other bonds whole. So an attack by another of the molecules, on another bond or on a capping group may be faster. Most of that search ran on a quicker network that we taught to copy the potential, which then refined the lowest. All structures are closed shells, so no path by way of radicals, or of the solid's own electrons and holes, was searched.", "structures_and_vibrations": "B3LYP-D4 in PySCF, in a C-PCM continuum of water with SMD's radii (but at least 2 Å for metals), then converged the lowest candidates, followed each saddle downhill to both its ends by relaxations in short steps, and gave the vibrations, by differences of its forces. Its basis is def2-SVP on H to F, and def2-TZVP on heavier atoms without the main groups' f functions, with diffuse functions on N, chalcogens and halogens. Every structure, vibration and energy here is from DFT or beyond. ", "energies": "Final energies are single points by PySCF, in the def2-TZVPD basis with density fitting, in SMD's continuum of water at 25 °C, with SMD18's radii for Br and I and at least 2 Å for each metal. Elements past Kr have def2's scalar-relativistic core potentials, and there is no other relativity, no spin–orbit coupling and no counterpoise correction. The second continuum is C-PCM, with 1.2 times the van der Waals radii (1.32 Å for H, and at least 2.4 Å for metals) and no surface tensions. The values in a vacuum are on the same structures. There most ions with two or more negative charges don't bind their last electrons, which only the basis holds in. CCSD(T) is a composite estimate of its basis limit in a vacuum, with ωB97M-V's solvation energy added: Hartree–Fock in quadruple zeta, MP2's correlation extrapolated from triple and quadruple zeta (both by PySCF), and Psi4's DLPNO-CCSD(T) less its local MP2 in triple zeta, with its normal cut-offs, but for a tight one on pairs and looser ones on triples. The bases are jun-cc-pV(n+d)Z for H, B to F and Al to Cl, cc-pwCVnZ for the d block, and aug-cc-pwCVnZ less its highest diffuse shell for the heavier p block, with core potentials from Cu on. The d block's outer cores and the heavier p block's d shells are correlated, and other cores are frozen. On 14 small reactions of ours, the local approximation was 0.014 eV (0.6% of their mean size) from canonical CCSD(T) on average, and at most 0.04 eV (3%), and bound every complex a little too weakly.", "charges_and_bond_orders": "Charges, Wiberg's bond orders (both in intrinsic atomic orbitals) and frontier levels are ωB97M-V's in SMD. Atoms are numbered by their lines in that point's own structure, and angles are in degrees.", "free_energies": "A free energy adds to each method's energy the zero-point and thermal terms of a rigid rotor and harmonic oscillator, with Grimme's free-rotor entropy for soft modes, at 1 mol/L. Each state is the lowest arrangement that was found for it, with no symmetry number or entropy of conformers, so values are for one bond. Changes of conformer and of hydrogen bonds, the moves of protons away from an intermediate's centre or within the reactants' and products' complexes, and a metal's uptake of water are all taken to be fast.", "barriers_and_rates": "The barrier is the largest rise in free energy along the path, from the separate reactants, their complex, or any intermediate that is reached before that rise's top. B3LYP-D4, with estimated thermal terms, judges which minima off the path are so reached. But where such a minimum seemed deep enough to raise the barrier, and its way in lay within about 30 kJ/mol of that top, ωB97M-V at 25 °C settles it for all methods. Every method's barrier is along the path that is lowest by ωB97M-V, which needn't be its own lowest. Rates are Eyring's, with no tunnelling or recrossing. The continuum is that of pure water at 25 °C at every temperature, which is a rough stand-in for a hot or concentrated bath, and its own entropy is counted in the energy. Bringing molecules together costs a gas's entropy here, so a barrier from the separate reactants probably grows too fast with temperature, by roughly 15 kJ/mol in 100 K, and these rates give no reliable activation energy."}, "known_errors": "These calculations missed their check against measurements, in every method. On 31 measured rates of molecules in water, ωB97M-V's barriers are 13 kJ/mol (17%) off on average, which is over a hundredfold in rate. It orders 49 of 53 clearly different pairs of molecules' rates rightly, but its differences are about as far off as the measured ones are large. Against 19 etch rates of Si, Ge and their compounds, each taken as one site's barrier, it's 27 kJ/mol (30%) off, and orders only 16 of 21 clear pairs rightly, so it doesn't predict selectivities. Its 22 activation energies are 30 kJ/mol (51%) too low on average. No molecule tested an oxidation, fluoride's attack on Si, or any bond of Si or Ge but Si–O, and nothing tested HfO₂, ZrO₂, a low-k film or any III–V compound but AlN. For Si–Si and Si–H bonds, ωB97M-V's barriers are 4 kJ/mol (5%) off on average against five etch rates of silicon, in baths with no oxidant. In our oxidations by peroxides, ωB97M-V is on average 14 kJ/mol (about 12% of the barrier) above CCSD(T) at 100 highest saddles whose O–O is over 1.7 Å, by up to 49, but on average level with it at 292 shorter ones. So a barrier with a long O–O is probably too high, and its choice between two mechanisms with unlike O–O lengths is unreliable. The products' complex is the lowest oxidised form that was found, which may lie further steps beyond the last saddle. In our own tests, three new searches in place of the one, with an earlier and less thorough way of following them up, moved 102 barriers by 4 kJ/mol (6%) on average, 13 of them by over 10, and by at most 26. Converging and vibrating the structures again in a triple-zeta basis on every atom moved 21 smaller cases' barriers by 1.2 kJ/mol (1.4%) on average, and by at most 4. The forces leave out the grid's response. Adding it, on a finer grid, moved 34 structures' free energies by 0.3 kJ/mol on average (0.4% of a typical barrier), and by at most 3.", "separate_reactants": {"about": "The zero of every level is the cluster alone at 1 mol/L, and the etchant together with its waters at 1 mol/L, each in the continuum.", "cluster": {"centre": "Si2", "centre's_charge": 1.54, "centre's_neighbours": [{"atoms": "Si2–H4", "group": "H, which leaves", "length_ang": 1.468, "bond_order": 0.89, "charge": -0.19}, {"atoms": "Si2–F1", "group": "F", "length_ang": 1.61, "bond_order": 0.64, "charge": -0.59, "hydrogen_bonds_accepted": 0, "angle_from_the_leaving_atom": 108}, {"atoms": "Si2–F3", "group": "F", "length_ang": 1.611, "bond_order": 0.64, "charge": -0.59, "hydrogen_bonds_accepted": 0, "angle_from_the_leaving_atom": 108}, {"atoms": "Si2–H5", "group": "H", "length_ang": 1.468, "bond_order": 0.89, "charge": -0.19, "angle_from_the_leaving_atom": 117}], "highest_filled_eV": -12.052, "lowest_empty_eV": 1.12}, "etchant_with_its_waters": {"molecules": "C₂H₄O₃ + 3 H₂O", "highest_filled_eV": -11.032}}, "mechanism": "oxidation in several steps", "lowest_path_found": [{"point": "the reactants' complex", "molecules": "C₂H₄O₃ + SiH₂F₂ + 3 H₂O", "free_energy_at_25_C_kJ_per_mol": {"ωB97M-V": 26.5, "PBE0-D3(BJ)": 28.2, "r²SCAN-D4": 25.1, "LC-ωPBE-D3(BJ)": 28.8, "CCSD(T)": 30.3, "ωB97M-V in C-PCM": 26.6}, "energy_without_thermal_terms_by_ωB97M-V_kJ_per_mol": -19.9, "centre": "Si2", "centre's_charge": 1.5, "centre's_neighbours": [{"atoms": "Si2–H4", "group": "H, which leaves", "length_ang": 1.465, "bond_order": 0.88, "charge": -0.19}, {"atoms": "Si2–F1", "group": "F", "length_ang": 1.617, "bond_order": 0.62, "charge": -0.59, "hydrogen_bonds_accepted": 0, "angle_from_the_leaving_atom": 112}, {"atoms": "Si2–F3", "group": "F", "length_ang": 1.632, "bond_order": 0.6, "charge": -0.61, "hydrogen_bonds_accepted": 0, "angle_from_the_leaving_atom": 104}, {"atoms": "Si2–H13", "group": "H", "length_ang": 1.464, "bond_order": 0.88, "charge": -0.19, "angle_from_the_leaving_atom": 121}]}, {"point": "saddle 1", "what": "Between the two ends of its descents, Si2–O5 forms and H14 moves from O5 to O12.", "unstable_mode_per_cm": "349i", "that_mode_mostly_changes": ["O12–H14", "O5–H14"], "free_energy_at_25_C_kJ_per_mol": {"ωB97M-V": 28.2, "PBE0-D3(BJ)": 25.2, "r²SCAN-D4": 18.3, "LC-ωPBE-D3(BJ)": 26.7, "CCSD(T)": 36.2, "ωB97M-V in C-PCM": 32.6}, "energy_without_thermal_terms_by_ωB97M-V_kJ_per_mol": -16.6, "centre": "Si2", "centre's_charge": 1.47, "centre's_neighbours": [{"atoms": "Si2–H4", "group": "H, which leaves", "length_ang": 1.473, "bond_order": 0.85, "charge": -0.21}, {"atoms": "Si2–F1", "group": "F", "length_ang": 1.632, "bond_order": 0.6, "charge": -0.6, "hydrogen_bonds_accepted": 0, "angle_from_the_leaving_atom": 117}, {"atoms": "Si2–F3", "group": "F", "length_ang": 1.669, "bond_order": 0.54, "charge": -0.64, "hydrogen_bonds_accepted": 0, "angle_from_the_leaving_atom": 97}, {"atoms": "Si2–O5", "group": "OH(O)", "length_ang": 2.046, "bond_order": 0.31, "charge": -0.4, "hydrogen_bonds_accepted": 0, "angle_from_the_leaving_atom": 79}, {"atoms": "Si2–H13", "group": "H", "length_ang": 1.469, "bond_order": 0.87, "charge": -0.22, "angle_from_the_leaving_atom": 126}], "other_changing_bonds": [{"atoms": "O5–H14", "length_ang": 1.165, "bond_order": 0.46}, {"atoms": "O12–H14", "length_ang": 1.255, "bond_order": 0.38}]}, {"point": "intermediate 1", "what": "an adduct", "molecules": "SiC₂H₅O₃F₂⁻ + H₃O⁺ + 2 H₂O", "free_energy_at_25_C_kJ_per_mol": {"ωB97M-V": 27.0, "PBE0-D3(BJ)": 24.2, "r²SCAN-D4": 16.0, "LC-ωPBE-D3(BJ)": 28.0, "CCSD(T)": 34.4, "ωB97M-V in C-PCM": 41.6}, "energy_without_thermal_terms_by_ωB97M-V_kJ_per_mol": -29.1, "centre": "Si2", "centre's_charge": 1.46, "centre's_neighbours": [{"atoms": "Si2–H4", "group": "H, which leaves", "length_ang": 1.482, "bond_order": 0.84, "charge": -0.23}, {"atoms": "Si2–F1", "group": "F", "length_ang": 1.696, "bond_order": 0.5, "charge": -0.66, "hydrogen_bonds_accepted": 0, "angle_from_the_leaving_atom": 93}, {"atoms": "Si2–F3", "group": "F", "length_ang": 1.661, "bond_order": 0.56, "charge": -0.59, "hydrogen_bonds_accepted": 1, "angle_from_the_leaving_atom": 117}, {"atoms": "Si2–O5", "group": "O(O)", "length_ang": 1.873, "bond_order": 0.44, "charge": -0.5, "hydrogen_bonds_accepted": 1, "angle_from_the_leaving_atom": 81}, {"atoms": "Si2–H13", "group": "H", "length_ang": 1.475, "bond_order": 0.86, "charge": -0.23, "angle_from_the_leaving_atom": 129}]}, {"point": "saddle 2", "what": "Between the two ends of its descents, H4–O5 forms, Si2–H4 breaks, O5–O6 breaks and H23 moves from O12 to O9.", "unstable_mode_per_cm": "584i", "that_mode_mostly_changes": ["H4–O5", "O5–O6"], "free_energy_at_25_C_kJ_per_mol": {"ωB97M-V": 79.0, "PBE0-D3(BJ)": 58.8, "r²SCAN-D4": 22.5, "LC-ωPBE-D3(BJ)": 95.7, "CCSD(T)": 75.3, "ωB97M-V in C-PCM": 88.8}, "energy_without_thermal_terms_by_ωB97M-V_kJ_per_mol": 25.9, "centre": "Si2", "centre's_charge": 1.54, "centre's_neighbours": [{"atoms": "Si2–H4", "group": "H, which leaves", "length_ang": 1.577, "bond_order": 0.56, "charge": -0.18}, {"atoms": "Si2–F1", "group": "F", "length_ang": 1.661, "bond_order": 0.55, "charge": -0.59, "hydrogen_bonds_accepted": 1, "angle_from_the_leaving_atom": 91}, {"atoms": "Si2–F3", "group": "F", "length_ang": 1.658, "bond_order": 0.55, "charge": -0.63, "hydrogen_bonds_accepted": 0, "angle_from_the_leaving_atom": 160}, {"atoms": "Si2–O5", "group": "O(O)", "length_ang": 1.696, "bond_order": 0.66, "charge": -0.54, "hydrogen_bonds_accepted": 1, "angle_from_the_leaving_atom": 65}, {"atoms": "Si2–H13", "group": "H", "length_ang": 1.477, "bond_order": 0.84, "charge": -0.23, "angle_from_the_leaving_atom": 99}], "other_changing_bonds": [{"atoms": "H4–O5", "length_ang": 1.762, "bond_order": 0.2}, {"atoms": "O5–O6", "length_ang": 1.674, "bond_order": 0.67}]}, {"point": "the products' complex", "molecules": "SiH₂OF₂ + C₂H₄O₂ + 3 H₂O", "free_energy_at_25_C_kJ_per_mol": {"ωB97M-V": -439.9, "PBE0-D3(BJ)": -436.9, "r²SCAN-D4": -436.9, "LC-ωPBE-D3(BJ)": -441.1, "CCSD(T)": -446.2, "ωB97M-V in C-PCM": -434.1}, "energy_without_thermal_terms_by_ωB97M-V_kJ_per_mol": -499.2, "centre": "Si2", "centre's_charge": 1.79, "centre's_neighbours": [{"atoms": "Si2–H4", "group": "H(O), which leaves", "length_ang": 2.332, "bond_order": 0, "charge": 0.39}, {"atoms": "Si2–F1", "group": "F", "length_ang": 1.612, "bond_order": 0.62, "charge": -0.59, "hydrogen_bonds_accepted": 0}, {"atoms": "Si2–F3", "group": "F", "length_ang": 1.613, "bond_order": 0.62, "charge": -0.58, "hydrogen_bonds_accepted": 0}, {"atoms": "Si2–O5", "group": "OH", "length_ang": 1.595, "bond_order": 0.87, "charge": -0.94, "hydrogen_bonds_accepted": 0}, {"atoms": "Si2–H13", "group": "H", "length_ang": 1.457, "bond_order": 0.86, "charge": -0.2}]}], "barrier": {"at_25_C_kJ_per_mol": {"ωB97M-V": 79.0, "PBE0-D3(BJ)": 58.8, "r²SCAN-D4": 25.1, "LC-ωPBE-D3(BJ)": 95.7, "CCSD(T)": 75.3, "ωB97M-V in C-PCM": 88.8}, "range_over_the_methods_kJ_per_mol": 70.6, "that_range_as_percent_of_ωB97M-V's_barrier": 89, "by_ωB97M-V_it_runs": "from the separate reactants to saddle 2", "its_parts_by_ωB97M-V_kJ_per_mol": {"energy_in_a_vacuum": 42.6, "the_continuum": -16.7, "zero_point_energy": 2.0, "thermal_enthalpy": -1.6, "minus_T_times_entropy": 52.7}, "the_same_rise_by_the_structures'_B3LYP-D4_kJ_per_mol": 55.5}, "rates": [{"celsius": 25, "barrier_by_ωB97M-V_kJ_per_mol": 79.0, "log10_of_the_rate_per_second_with_1_mol_per_L_of_etchant": {"ωB97M-V": -1.0, "PBE0-D3(BJ)": 2.5, "r²SCAN-D4": 8.4, "LC-ωPBE-D3(BJ)": -4.0, "CCSD(T)": -0.4, "ωB97M-V in C-PCM": -2.8}, "log10_of_the_dilute_rate_constant_from_the_separate_reactants_by_ωB97M-V_L_per_mol_s": -1.0}, {"celsius": 80, "barrier_by_ωB97M-V_kJ_per_mol": 88.9, "log10_of_the_rate_per_second_with_1_mol_per_L_of_etchant": {"ωB97M-V": -0.3, "PBE0-D3(BJ)": 2.7, "r²SCAN-D4": 8.0, "LC-ωPBE-D3(BJ)": -2.8, "CCSD(T)": 0.3, "ωB97M-V in C-PCM": -1.7}}], "net_reaction": {"about": "That bond's reaction with the neutral reagent, between separate molecules in the continuum with no explicit water, each at 1 mol/L but for water, which is pure. The path's own products may differ from these, as by taking up water. Against eight measured equilibria, ωB97M-V's net reactions are 28 kJ/mol (109%) too favourable for the four in which HF replaces a borate's OH, and 6 (47%) off on average for the rest.", "smiles": "CC(=O)OO + F[SiH2]F >> CC(=O)O + O[SiH](F)F", "free_energy_at_25_C_kJ_per_mol": {"ωB97M-V": -457.2, "PBE0-D3(BJ)": -449.0, "r²SCAN-D4": -446.1, "LC-ωPBE-D3(BJ)": -458.4, "CCSD(T)": -466.4, "ωB97M-V in C-PCM": -453.1}, "energy_without_thermal_terms_by_ωB97M-V_kJ_per_mol": -464.9}, "other_saddles_or_held_points": {"about": "These are the structures' own B3LYP-D4 energies, with no thermal terms, above the reactants' complex. None is on the paths above.", "list": [{"between": ["intermediate 1", "an adduct"], "is_a_saddle": true, "energy_kJ_per_mol": 13.5, "changing_bonds_ang": ["Si–O 2.63"]}, {"between": ["the products' complex", "an adduct"], "is_a_saddle": true, "energy_kJ_per_mol": 46.9, "changing_bonds_ang": ["Si–H 1.58", "H–O 1.71", "O–O 1.71"]}]}, "starts_in_the_search": 8111, "series": ["Si–H, with H or F on the centre, in which what changes is the number of F groups on the centre", "SiHF₂–H with each etchant"], "structures_ang": {"the separate cluster": ["F -1.244 -0.933 -0.143", "Si 0.039 0.036 -0.063", "F 0.400 0.158 1.502", "H 1.159 -0.624 -0.744", "H -0.354 1.363 -0.552"], "the reactants' complex": ["F -2.936 0.415 0.303", "Si -2.399 0.274 1.822", "F -3.806 0.257 2.648", "H -1.735 1.495 2.284", "O -0.315 0.241 0.458", "O 0.847 0.175 1.280", "C 1.661 -0.853 0.934", "C 2.825 -0.939 1.872", "O 1.440 -1.591 -0.003", "O -0.579 -1.551 -2.003", "O -0.721 0.873 -3.261", "O 0.066 2.241 -1.083", "H -1.820 -1.044 2.092", "H -0.245 -2.282 -2.545", "H 3.743 -1.066 1.281", "H 2.901 -0.057 2.518", "H 2.690 -1.839 2.494", "H 0.055 -1.479 -1.257", "H -0.650 -0.035 -2.869", "H -0.146 1.079 -0.119", "H -0.091 0.883 -3.997", "H -0.558 2.962 -0.902", "H -0.225 1.841 -1.948"], "saddle 1": ["F -1.787 -1.636 1.510", "Si -1.166 -0.462 2.458", "F -1.732 -1.092 3.896", "H 0.269 -0.557 2.777", "O -0.323 0.246 0.733", "O -1.275 0.758 -0.201", "C -1.315 0.039 -1.349", "C -2.391 0.560 -2.250", "O -0.584 -0.901 -1.576", "O 3.404 0.152 -0.058", "O 1.676 -1.932 -0.247", "O 1.533 1.797 0.713", "H -1.964 0.772 2.457", "H 0.546 1.023 0.726", "H -3.239 -0.141 -2.197", "H -2.730 1.559 -1.950", "H -2.014 0.570 -3.282", "H 3.785 0.338 -0.930", "H 2.837 -0.654 -0.185", "H 1.919 -2.639 -0.865", "H 0.853 -1.544 -0.616", "H 2.311 1.242 0.374", "H 1.387 2.503 0.062"], "intermediate 1": ["F -0.564 1.778 4.121", "Si -0.034 1.241 2.602", "F -1.401 0.326 2.377", "H -0.036 2.608 2.030", "O 0.538 0.838 0.864", "O 0.769 -0.579 0.722", "C 1.579 -0.887 -0.305", "C 1.792 -2.369 -0.386", "O 2.052 -0.060 -1.062", "O -2.946 -0.124 0.042", "O -1.139 1.351 -1.031", "O 0.072 0.441 -3.105", "H 1.097 0.470 3.152", "H -0.435 1.221 -0.300", "H 2.874 -2.564 -0.325", "H 1.268 -2.909 0.412", "H 1.439 -2.714 -1.370", "H -2.531 -0.132 0.927", "H -2.945 -1.050 -0.249", "H -1.908 0.741 -0.738", "H -0.725 1.000 -1.901", "H 0.938 0.266 -2.687", "H 0.246 1.108 -3.789"], "saddle 2": ["F 1.285 1.427 -2.079", "Si -0.013 0.400 -2.227", "F -1.103 1.583 -1.828", "H 0.927 -0.859 -2.094", "O -0.480 -0.721 -1.043", "O -1.924 -0.472 -0.234", "C -1.808 0.285 0.822", "C -3.139 0.603 1.457", "O -0.749 0.737 1.269", "O 3.252 0.899 -0.165", "O 1.083 -2.579 0.358", "O 1.615 -0.299 1.400", "H -0.402 0.239 -3.643", "H 0.599 -3.170 0.956", "H -3.396 1.638 1.177", "H -3.036 0.554 2.550", "H -3.933 -0.069 1.110", "H 1.493 -1.254 1.044", "H 2.697 1.212 -0.905", "H 0.405 -2.179 -0.227", "H 3.636 1.699 0.229", "H 2.284 0.189 0.790", "H 0.706 0.139 1.281"], "the products' complex": ["F 0.353 -2.562 3.138", "Si 0.157 -1.246 2.229", "F 1.671 -0.750 1.983", "H -0.126 -1.979 0.033", "O -0.579 -1.596 0.857", "O -1.131 1.172 -1.283", "C -1.173 1.522 -0.104", "C -2.455 1.792 0.628", "O -0.097 1.680 0.642", "O 0.941 -0.107 -2.501", "O 0.525 -2.510 -1.300", "O 2.223 1.058 -0.394", "H -0.565 -0.263 3.026", "H 0.734 -1.696 -1.825", "H -2.394 2.755 1.155", "H -3.305 1.784 -0.064", "H -2.593 1.008 1.390", "H 1.985 0.595 -1.231", "H 0.165 0.408 -2.166", "H 1.380 -2.934 -1.129", "H 0.992 0.055 -3.455", "H 2.521 0.358 0.209", "H 0.771 1.456 0.162"]}, "run_times": ["search by a learned potential (OrbMol-v2) plus a model of solvation, 2 runs (18 to 23 atoms): 634 to 1,291 s each on 16 vCPUs (AMD EPYC).", "convergence of saddles, with the descents to their ends, by B3LYP-D4 in C-PCM water, in PySCF, 4 runs (23 atoms): 356 to 625 s each on 8 vCPUs (AMD EPYC).", "relaxation of the lowest candidates by B3LYP-D4 in C-PCM water, in PySCF, 4 runs (23 atoms): 89 to 446 s each on 8 vCPUs (AMD EPYC).", "vibrations by B3LYP-D4 in C-PCM water, in PySCF, 6 runs (18 to 23 atoms): 214 to 583 s each on 16 vCPUs (AMD EPYC, Intel Xeon).", "def2-TZVPD single points in PySCF, in four functionals in SMD water, and in ωB97M-V also in C-PCM and a vacuum, 11 runs (5 to 23 atoms): 44 to 949 s each on 4 vCPUs (AMD EPYC, Intel Xeon).", "search by a learned potential (OrbMol-v2) plus a model of solvation, 4 runs (5 to 9 atoms): 15 to 279 s each on 4 vCPUs (AMD EPYC).", "relaxation of the lowest candidates by B3LYP-D4 in C-PCM water, in PySCF, 5 runs (5 to 18 atoms): 17 to 246 s each on 4 vCPUs (AMD EPYC).", "vibrations by B3LYP-D4 in C-PCM water, in PySCF, 4 runs (5 to 9 atoms): 22 to 58 s each on 4 vCPUs (AMD EPYC)."]}